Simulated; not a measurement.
{"formula": "LaZnGa", "space_group": "P6_3/mmc", "property": "surface energy and work function", "of": {"face": "(1 0 -1 2)", "termination": "ZnGa, with 2 La at 0.47 Å beneath it as cut"}, "method": {"name": "r²SCAN on a slab", "program": "dft"}, "notes": ["The cut breaks 11.9 La–Ga (3.28 Å), 11.9 La–Zn (3.28 Å), 4.0 La–La (4.02 Å) and 4.0 Zn–Ga (2.59 Å) bonds per nm², for the two new faces together.", "The slab is bare and stoichiometric. A learned potential (PET-OMat) chose its cut and starting positions, from which r²SCAN relaxed it, with its middle held.", "The remaining notes are on the crystal's structure and ground state.", "A real form can lie above another if it is made at high pressure or temperature. DFT can also misrank two forms, as r²SCAN puts rutile above anatase, and hcp Co above bcc."], "caution": "Some of these results are doubtful; see the notes after them.", "values": {"surface_energy_J_per_m2": null, "work_function_eV": null}, "structure": {"cell": {"a": 4.493, "c": 8.049}, "sites": [["La", "2a", 0, 0, 0], ["Zn", "2c", "1/3", "2/3", 0.25], ["Ga", "2d", "1/3", "2/3", 0.75]], "relaxed_in": "r²SCAN", "starting_structure": "a calculated one from the Materials Project", "slab": {"atoms": 30, "thickness_A": 14.0, "surface_cell": {"a": 4.49, "b": 11.2, "gamma": 90.0}}}, "ground_state": {"method": "r²SCAN", "program": "dft", "energy_above_hull_meV_per_atom": 24, "magnetic_order": "none"}, "notes_on_the_results": {"notes": ["More than 3.5 Å below the face, neighbouring atoms move 0.6 Å against each other as the slab relaxes, so it may no longer be a piece of this crystal. So its figures are unreliable, and none is given as a value.", "The remaining notes are on the crystal's structure and ground state.", "The crystal lies 24 meV per atom above another structure of this formula, one built by analogy with a form of ErZnGa, in space group P6_3mc."], "on_the_method": {"known_error": "None applies, since it gives no value."}}, "run_times": {"this_property": ["The learned potential PET-OMat, first guess at the structure, which DFT may not use (6 atoms): 11 s on 4 vCPUs (AMD EPYC).", "The learned potential PET-OMat, screening and relaxations of candidate slabs, 3 runs (at most 112 atoms): from 33 s (1 face) to 5.0 min (13 faces) on 16 vCPUs, summing to 6.7 min.", "r²SCAN relaxation in a fixed cell, 5 runs (cell with vacuum): from 23 s (12 atoms, 81 k-points, 6 steps) to 81 s (24 atoms, 45 k-points, 5 steps) on 16 vCPUs (AMD EPYC), summing to 4.0 min.", "r²SCAN single point, 5 runs: from 16 s (12 atoms, 819 k-points) to 94 s (24 atoms, 91 k-points, cell with vacuum) on 16 vCPUs (AMD EPYC), summing to 3.8 min.", "r²SCAN single point, 4 runs: from 17 s (6 atoms, 1,521 k-points) to 1.9 min (6 atoms, 1,560 k-points) on 4 vCPUs (AMD EPYC), summing to 4.0 min.", "Together these used 4.1 vCPU-hours.", "These runs were for 5 cuts of its faces together."]}}